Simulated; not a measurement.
{"formula": "ZnTaO3F", "space_group": "P-1", "property": "point defect", "of": {"defect": "S on F's site"}, "method": {"name": "r²SCAN supercell at one k-point, searched from several starting structures in PBEsol, relaxed in VASP, given its energies by single points in our DFT code, corrected for its size, and set against HSE06's band edges", "program": "VASP 6.6.1 for the supercells' structures, with our DFT code for their energies, our DFT code for the band edges and the permittivity, and pydefect 0.10.1 for the correction", "known_error": "Twenty-four acceptors' levels were 0.26 eV from measured ones on average, and mostly too deep; formation energies were 0.5 eV off for Schottky and Frenkel pairs, nearly all in halides, and a like calculation of neutral oxygen vacancies was 0.8 eV off. All those tests but the oxygen vacancies' had VASP's energies for the supercells, and not our DFT code's. The cells weren't relaxed again in our DFT code, which would usually change the energies only slightly. A capture's relaxation and emission peak are more sensitive to that."}, "notes": ["Charges from +3 to −1 were calculated, in a supercell of 72 atoms whose images lie 9.9 Å apart. There, at one mean-value k-point, away from Γ, VASP relaxed 15 defect structures with PBEsol, and then, with r²SCAN, the best at each charge that the defect held. A relaxation stops, often at its first step in the second functional, once it is predicted to gain under 4 meV more in the first or 8 meV in the second, and that gain is counted. One that runs out of steps may have up to 50 meV left. The size correction (after Kumagai and Oba) uses a static permittivity of 8.0 to 17.6 by axis.", "The remaining notes are on the crystal's structure and ground state.", "In a wide-gap oxide of Ti, V, Nb, Ta, Mo or W, the gap in r²SCAN is typically 0 to 15% below the measured edge of absorption, by our tests."], "caution": "Some of these results are doubtful; see the notes after them.", "structure": {"cell": {"a": 3.788, "b": 6.655, "c": 6.503, "alpha": 69.05, "beta": 88.51, "gamma": 87.3}, "sites": [["Zn", "2i", 0.1253, 0.3488, 0.2076], ["Ta", "2i", 0.2494, 0.1603, 0.7856], ["O", "2i", 0.212, 0.384, 0.9021], ["O", "2i", 0.2431, 0.3097, 0.4955], ["O", "2i", 0.2504, 0.9191, 0.1417], ["F", "2i", 0.2679, 0.8665, 0.739]], "relaxed_in": "r²SCAN", "starting_structure": "a calculated one from the Open Quantum Materials Database"}, "values": {"host_band_gap_eV": 5.98, "stable_charges": [3, 0, -1], "further_charges_may_be_stable": true, "transition_levels": [{"charges": "+3/0", "above_valence_band_eV": 2.51, "below_conduction_band_eV": 3.46}, {"charges": "0/-1", "above_valence_band_eV": 2.7, "below_conduction_band_eV": 3.27}], "formation_energy_with_fermi_level_at_valence_band_top_eV": {"+3": null, "+2": -2.07, "+1": 0.17, "0": 2.67, "-1": 5.37}, "formation_energy_with_fermi_level_in_mid_gap_eV": 2.38, "growth_for_these_energies": {"favours_the_defect": "most", "chemical_potentials_from_elements_at_0_K_eV": {"S": -0.5, "F": -3.15}, "in_equilibrium_with": ["the phases into which the crystal would decompose, in its place", "solid ZnF₂ from the Materials Project", "solid ZnTa₂O₆ from the Materials Project", "solid ZnS from the Materials Project", "solid TaO₂F from our own calculations", "solid ZnSO₄ from the Materials Project"]}, "unpaired_electrons": {"+3": null, "0": 1, "-1": 0}, "capture_of_a_carrier": {"charge_before": 0, "captures": "electron", "zero_phonon_line_eV": 3.27, "relaxation_energy_eV": 1.12, "mean_phonon_energy_meV": 45, "huang_rhys_factor": 25.1, "classical_barrier_to_nonradiative_capture_eV": 1.03, "emission_peak_if_radiative_eV": 2.15, "emission_width_at_300_K_eV": 0.63}}, "ground_state": {"method": "r²SCAN", "program": "our DFT code", "energy_above_hull_meV_per_atom": 33, "magnetic_order": "none"}, "notes_on_the_results": {"notes": ["Aligned by the mean electrostatic potential, HSE06's valence-band top lies 0.87 eV below r²SCAN's, and its conduction-band bottom 0.38 eV above r²SCAN's, whose gap is 4.72 eV with the supercell's settings. These values leave out spin–orbit coupling, which narrows the ground state's gap by 0.02 eV. Unless it is said below, a deep level stays put while those edges move, so its depth changes by that edge's shift.", "The formation energies and levels are from single points in our DFT code with r²SCAN, at the same k-point, on the structures that VASP relaxed: the perfect cell's and the defect's at charges of +3, +2, +1, 0 and −1. The elements' energies are our DFT code's too, as the chemical potentials are. The structures, the spins, the orbitals that decide which states count and the relaxation that follows a capture are VASP's. So are r²SCAN's own gap and band edges above, and the energy by which the perfect crystal traps a carrier, which therefore compares only roughly with the energies here.", "The level (+3/0) takes more than one electron at once (negative U), and there the charge +2 lies 0.29 eV higher and +1 lies 0.02 eV higher.", "At a charge of −1, it has 2 Zn at 2.25 to 2.31 Å and 1 Ta at 2.43 Å, where F had 1 Zn at 2.05 Å and 1 Ta at 2.08 Å, and lies 0.5 Å off the site. At a charge of 0, with one unpaired electron and 74% of the atoms' spin on one S, it has 2 Zn at 2.37 to 2.49 Å, 1 Ta at 2.55 Å and 1 O at 2.86 Å, where F had 1 Zn at 2.05 Å, 1 Ta at 2.08 Å and 1 O at 2.84 Å, and lies 0.3 Å off the site. At a charge of +3, it has 2 O at 1.58 to 1.62 Å, where F had 1 Zn at 2.05 Å and 1 Ta at 2.08 Å (of which 1 Zn is now 3.28 Å away and 1 Ta is now 3.65 Å away), and lies 1.5 Å off the site, and one Zn atom has moved 1.1 Å away from the defect's site.", "At a charge of +1 it or the atoms near it can rearrange, but the best such structure that was found misses being stable by 0.02 eV where it comes nearest: it has 1 O at 1.67 Å, where F had 1 Zn at 2.05 Å and 1 Ta at 2.08 Å (of which 1 Zn is now 2.82 Å away and 1 Ta is now 2.84 Å away), and lies 0.8 Å off the site.", "These energies put the crystal 33 meV per atom above its competing phases of other formulas, so it is taken as level with them, which narrows the chemical potentials' range or fixes them.", "At a charge of 0 the defect can capture an electron from the conduction-band bottom, which frees 3.27 eV. The atoms then move, by 4.8 amu^½ Å in mass-weighted distance, and give 1.12 eV to phonons, so the emission peaks at 2.15 eV. Of that relaxation, 0.41 eV is the correction for the cell's size, mostly for the ions' polarisation beyond it. The motion and its forces are only those within the cell. By the forces that set off that motion, the phonons' mean energy is 45 meV, and so the Huang–Rhys factor is 25. That makes the band 0.53 eV wide at half its height in the cold, and 0.63 eV at 300 K. The two states' parabolas cross 1.0 eV up, which is the classical barrier to capture without light. Any error in HSE06's gap passes into these energies. Stiff modes rule the phonons' mean energy, so the Huang–Rhys factor is a lower bound. The electron is taken from its band's edge, though by this method it first traps itself in this crystal, by 0.56 eV, which would lower the zero-phonon line by as much. In our tests in GaN, this method's emission peaks were 0.15 to 0.9 eV too low.", "F₂ and O₂ are taken as no richer than at 1000 K and 1 bar, and all else is at 0 K. With the Fermi level near enough to the valence-band top, or less than 0.61 eV below the conduction-band bottom, its energy is below zero, so it would form until it had pushed the Fermi level back.", "The size correction reaches 1.6 eV, so the energy at a charge of +3 is less sure. No charge more positive than +3 was calculated, though it may reach one, so a level may be missing, and the formation energy too high. Only the nearest neighbours are listed, so longer bonds may be left out. In such a compound of Ta, HSE06's gap may be too wide as well as too narrow, and the levels' depths err with it. The edges' error also passes into the formation energies of charged states, and of those with a shallow or localised carrier.", "With two or more holes, this defect may have a lower structure than the search found, since the atoms around it can then bond or move in more ways than were tried. So the values that this is likeliest to change aren't given, and the others are for the structures that were found."]}, "run_times": {"this_property": ["Our DFT code, r²SCAN single point (12 atoms, 54 k-points): 10 s on 4 vCPUs (AMD EPYC).", "Our DFT code, HSE06 single point with band energies (12 atoms, 45 k-points, bands at 8 k-points): 94 s on 16 vCPUs (AMD EPYC).", "Our DFT code, r²SCAN single point with band energies (12 atoms, 128 k-points, bands at 4 k-points): 14 s on 4 vCPUs (AMD EPYC).", "Our DFT code, r²SCAN DFPT Γ-point phonons, permittivity and Born charges with their ground state (12 atoms, 54 k-points, further k-points of its own for the field's response): 24 s on 16 vCPUs (AMD EPYC).", "pydefect, finite-size charge corrections, 18 runs: 2 to 4 s each on 4 vCPUs, summing to 45 s.", "Our DFT code, r²SCAN single point, 6 runs (72 atoms, 1 k-point): from 21 s (charged cell) to 75 s (spin-polarised, charged cell) on 4 vCPUs (Intel Xeon), summing to 4.0 min.", "Its runs, timed or not, include those on the perfect crystal, and any on an element, but not those behind its hull of competing phases."]}}